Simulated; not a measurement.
{"title": "SiHCl₃(g) → SiHCl₂* + Cl*, at the two atoms of one dimer (bare Si and bare Ge) on otherwise H-covered Si₀.₅Ge₀.₅(001)-2×1, strained to the lattice of Si (−2.0%)", "sort": "dissociative adsorption", "process": "epitaxy on Si₀.₅Ge₀.₅ from the vapour, or its doping, pretreatment or contamination", "equation": "SiHCl₃(g) → SiHCl₂* + Cl*", "surface": "H-covered Si₀.₅Ge₀.₅(001)-2×1, strained to the lattice of Si (−2.0%): rows of dimers, eight to a cell. Each dangling bond bears H, except at the reacting site. The site is the two atoms of one dimer (Si and Ge), which are bare. What it costs to uncover a site isn't counted. In the equation, * marks a group on the surface.", "molecules": ["trichlorosilane"], "series": [{"series": "dissociative adsorption, as the crystal changes (reaction: SiHCl₃(g) → SiHCl₂* + Cl*; face: (001)-2×1; cover of the other sites: H; strain: that of growth on Si; at the two atoms of one dimer (bare Si and bare Ge))", "what_changes": "the crystal", "here": "Si₀.₅Ge₀.₅"}, {"series": "dissociative adsorption, as the site's atoms change (reaction: SiHCl₃(g) → SiHCl₂* + Cl*; crystal: Si₀.₅Ge₀.₅; face: (001)-2×1; cover of the other sites: H; site: the two atoms of one dimer; strain: that of growth on Si)", "what_changes": "the site's atoms", "here": "at the two atoms of one dimer (bare Si and bare Ge)"}, {"series": "dissociative adsorption, as the reaction changes (crystal: Si₀.₅Ge₀.₅; face: (001)-2×1; cover of the other sites: H; strain: that of growth on Si; at the two atoms of one dimer (bare Si and bare Ge))", "what_changes": "the reaction", "here": "SiHCl₃(g) → SiHCl₂* + Cl*"}], "method": {"slab": "The slab has 7 atomic layers, and was built, before its strain, at the weighted mean of the r²SCAN+rVV10 lattice constants of Si and Ge. Its atoms are in one fixed random arrangement, apart from the site's, and other arrangements would give other values. Its lowest two layers are held, as is the underside's ending of H. The top's reconstruction and cover were chosen, and weren't tested against others. For this record DFT relaxed all but the 64 held atoms of the slab's 158 (Ge₅₆Si₅₆H₄₆), in a periodic cell of 15.37 by 15.37 Å at 90° (2.36 nm²) that is 27.5 Å high.", "dft": "Plane-wave PAW DFT in our DFT code, with a cutoff of 510 eV (around which the plane waves fade out), the single k-point (0.25, 0.25), Gaussian smearing of 0.02 eV and a dipole correction. Each gas is one molecule in a box, at the same cutoff. Structures were converged on r²SCAN+rVV10's own forces, to 0.03 eV/Å unless a doubt says otherwise, by our optimiser, in which a learned potential only chooses the next point. Each energy is then a single point with a search for lower electronic states, magnetic ones included. The values in HSE06-D3(BJ), rev-vdW-DF2 and RPBE are such single points on r²SCAN+rVV10's structures, and not those methods' own minima or saddles. RPBE has no dispersion term, so can put a state that dispersion binds, as it does a large adsorbed molecule, far too high. The values on a finer k-mesh are single points on the same structures. VASP 6.6.1 repeated r²SCAN+rVV10's single points, with its own PAW datasets and a cutoff of 600 eV.", "search": "Paths were searched with the potential PET-MAD (PET-MAD-S 1.6, learned from r²SCAN without spin), with D3(BJ) added. From 2 choices of reacting atoms it relaxed 108 poses with the bonds half made, tried to climb from 18 of them to saddles, and drove the bonds from 10 other starts, and found 9 paths, repeats included. The choices were of these sorts: SiHCl₂ goes to the Si atom and Cl to the Ge atom; SiHCl₂ goes to the Ge atom and Cl to the Si atom. 3 of the lowest paths were then tried in DFT. The record gives one that runs downhill from the gas if there is one, and otherwise the lowest, preferring those without side reactions. Each saddle has a negative curvature in DFT, and was followed down on both sides. A lower path, or another reaction altogether, may exist. Any barrier between the gas and the path's start wasn't searched for in DFT.", "clusters": "A value “on a cluster” is the slab's in HSE06-D3(BJ), plus the named method's less HSE06-D3(BJ)'s on H13Cl3Ge5Si5, which is cut from each structure around the reacting atoms, with H on its 12 cut bonds. A gas is its own cluster. Those runs are our DFT code's, all-electron and scalar-relativistic, with the functionals in x2c-TZVPPall with added diffuse functions, and with no counterpoise correction. Whatever the cluster leaves out, such as most of a molecule's binding by dispersion, stays the hybrid's. As a test of the cut, the change from r²SCAN+rVV10 to HSE06-D3(BJ) in the barrier differs by 0.08 eV between cluster and slab, or 28% of that value.", "zero_point_terms": "They are harmonic, from the vibrations of 11 atoms at and around the reacting bonds, with all the others held. Each is for r²SCAN+rVV10's own states, and needn't suit a method whose value is between others.", "warnings": "The optimiser's points go through the program's interface for dynamics, which can warn of a trajectory's energy whenever the search jumps to an unrelated structure. A real change of electronic state at a given structure shows against its single point, and is then listed as a doubt."}, "known_errors": ["This sort of step missed our check against measurements. Against 3 measured activation energies of hydrides' and HCl's sticking on Si(001) and Ge(001), with zero-point terms added and the lowest of our mechanisms for each, r²SCAN+rVV10 was off by 0.33 eV on average (98% of their mean size), and too low in each. On the same structures the error was 0.26 eV (77%) in HSE06-D3(BJ), 0.21 eV (62%) in rev-vdW-DF2, 0.19 eV (57%) in RPBE. An apparent activation energy of sticking is only a rough measure of the saddle's energy from the gas.", "In 94 random steps of this kind, a second search with two to four times the tries found a path more than 0.1 eV lower, or one with no barrier, in 6, where barriers averaged 1.0 eV. Six slower ones hadn't ended, and neither search can find a mechanism that wasn't among its routes.", "On our structures, mostly of non-metals, VASP's single points repeated 133 of r²SCAN+rVV10's barriers to 0.008 eV on average (1% of their mean size), and 159 reaction energies to 0.012 eV (1%). A finer k-mesh moved such values by under 0.01 eV on average (under 1%), and by 0.17 eV at most.", "Energies are electronic ones, extrapolated to no smearing, with no zero-point, thermal or entropy terms and no spin–orbit coupling. They hold for this slab and coverage, and the slab's size wasn't varied for this case."], "doubts": ["Some of these results are doubtful; see the notes after them."], "reacting_bonds": {"site_and_mechanism": "SiHCl₂ goes to the Ge atom and Cl to the Si atom", "bonds_to_form": ["Si159–Ge12", "Cl160–Si11"], "bonds_to_break": ["Si159–Cl160"]}, "outcome": "One saddle was found on the path.", "values": [{"quantity": "barrier", "definition": "The energy of the saddle less that of the adsorbed complex. The path itself starts 0.03 eV above the latter, and no barrier between those two was calculated.", "eV": {"r²SCAN+rVV10": 0.28, "HSE06-D3(BJ)": 0.33, "rev-vdW-DF2": 0.36, "RPBE": 0.22, "ωB97M-V on a cluster": 0.4, "r²SCAN+rVV10 on a finer k-mesh": 0.28, "r²SCAN+rVV10 in VASP": 0.29}, "agreement": "The slab's 3 methods with dispersion span 0.08 eV, or 29% of r²SCAN+rVV10's value.", "zero_point_term_to_add_eV": {"r²SCAN+rVV10": -0.01}}, {"quantity": "saddle's energy from the gas", "definition": "The energy of the saddle less that of the reactants apart. It's negative where the saddle lies below the gas's level.", "eV": {"r²SCAN+rVV10": -0.14, "HSE06-D3(BJ)": -0.3, "rev-vdW-DF2": -0.05, "RPBE": 0.59, "ωB97M-V on a cluster": -0.2, "r²SCAN+rVV10 on a finer k-mesh": -0.14, "r²SCAN+rVV10 in VASP": -0.15}, "agreement": "The slab's 3 methods with dispersion agree on the sign, and span 0.25 eV, or 179% of r²SCAN+rVV10's value. RPBE, without dispersion, has the opposite sign to r²SCAN+rVV10.", "zero_point_term_to_add_eV": {"r²SCAN+rVV10": 0.0}}, {"quantity": "reverse barrier", "definition": "The energy of the saddle less that of the path's end.", "eV": {"r²SCAN+rVV10": 2.01, "HSE06-D3(BJ)": 2.07, "rev-vdW-DF2": 1.8, "RPBE": 1.74, "ωB97M-V on a cluster": 2.09, "r²SCAN+rVV10 on a finer k-mesh": 2.01, "r²SCAN+rVV10 in VASP": 2.03}, "agreement": "The slab's 3 methods with dispersion span 0.27 eV, or 13% of r²SCAN+rVV10's value.", "zero_point_term_to_add_eV": {"r²SCAN+rVV10": -0.02}}, {"quantity": "largest rise", "definition": "Each method's own largest rise from one state to a later one, between the reactants and the products, among the states that it calculated. In r²SCAN+rVV10 it's from the adsorbed complex to the saddle.", "eV": {"r²SCAN+rVV10": 0.28, "HSE06-D3(BJ)": 0.33, "rev-vdW-DF2": 0.36, "RPBE": 0.59, "ωB97M-V on a cluster": 0.4, "r²SCAN+rVV10 on a finer k-mesh": 0.28, "r²SCAN+rVV10 in VASP": 0.29}, "agreement": "The slab's 3 methods with dispersion span 0.08 eV, or 29% of r²SCAN+rVV10's value.", "zero_point_term_to_add_eV": {"r²SCAN+rVV10": -0.01}}, {"quantity": "adsorption energy", "definition": "The energy of the adsorbed complex less that of the reactants apart. It's negative where the gas binds, before it reacts. Only places near the reacting sites were searched.", "eV": {"r²SCAN+rVV10": -0.42, "HSE06-D3(BJ)": -0.64, "rev-vdW-DF2": -0.41, "RPBE": 0.38, "ωB97M-V on a cluster": -0.6, "r²SCAN+rVV10 on a finer k-mesh": -0.42, "r²SCAN+rVV10 in VASP": -0.44}, "agreement": "The slab's 3 methods with dispersion agree on the sign, and span 0.23 eV, or 55% of r²SCAN+rVV10's value. RPBE, without dispersion, has the opposite sign to r²SCAN+rVV10.", "zero_point_term_to_add_eV": {"r²SCAN+rVV10": 0.01}}, {"quantity": "reaction energy", "definition": "The energy of the path's end less that of the reactants apart. It's negative where the step releases energy. The product is the minimum in which this path ends, and may not be the lowest.", "eV": {"r²SCAN+rVV10": -2.15, "HSE06-D3(BJ)": -2.37, "rev-vdW-DF2": -1.86, "RPBE": -1.15, "ωB97M-V on a cluster": -2.29, "r²SCAN+rVV10 on a finer k-mesh": -2.15, "r²SCAN+rVV10 in VASP": -2.18}, "agreement": "The slab's 3 methods with dispersion agree on the sign, and span 0.51 eV, or 24% of r²SCAN+rVV10's value. RPBE, without dispersion, has the same sign as r²SCAN+rVV10.", "zero_point_term_to_add_eV": {"r²SCAN+rVV10": 0.02}}], "rate_constants": {"about": "log₁₀ of rates in s⁻¹ over one saddle at one site, by harmonic transition-state theory. Each takes its method's energies, and r²SCAN+rVV10's quantum vibrations of the atoms that the zero-point terms cover, with those under 50 cm⁻¹ raised to that. The spread is that of the methods with dispersion. It isn't the whole error, since tunnelling, other paths, anharmonic motion and the other atoms' entropy are left out. None is given where a barrier is too low for the theory, or from a molecule that the method binds by under 3kT. They haven't been checked against measurements, and aren't rates of growth or etching.", "tables": [{"of": "From the gas over the saddle. It's for a free site and an ideal gas at 1 Torr, and holds while adsorbed molecules mostly desorb again. None is given where they would mostly fill the site.", "rates": [{"celsius": 400, "log10_per_second": {"r²SCAN+rVV10": 1.4, "HSE06-D3(BJ)": 2.6, "rev-vdW-DF2": 0.8, "RPBE": -4.1, "ωB97M-V on a cluster": 1.8}, "spread_in_decades": 1.8}, {"celsius": 600, "log10_per_second": {"r²SCAN+rVV10": 1.4, "HSE06-D3(BJ)": 2.3, "rev-vdW-DF2": 0.9, "RPBE": -2.8, "ωB97M-V on a cluster": 1.7}, "spread_in_decades": 1.4}, {"celsius": 800, "log10_per_second": {"r²SCAN+rVV10": 1.4, "HSE06-D3(BJ)": 2.2, "rev-vdW-DF2": 1.0, "RPBE": -2.0, "ωB97M-V on a cluster": 1.7}, "spread_in_decades": 1.2}, {"celsius": 1000, "log10_per_second": {"r²SCAN+rVV10": 1.5, "HSE06-D3(BJ)": 2.1, "rev-vdW-DF2": 1.1, "RPBE": -1.5, "ωB97M-V on a cluster": 1.7}, "spread_in_decades": 1.0}]}, {"of": "From the adsorbed complex over the saddle. The molecule can desorb instead, so this doesn't rank gases by how readily they react.", "rates": [{"celsius": 400, "log10_per_second": {"r²SCAN+rVV10": 9.7, "HSE06-D3(BJ)": 9.3, "rev-vdW-DF2": 9.1, "RPBE": null, "ωB97M-V on a cluster": 8.8}, "spread_in_decades": 0.9}, {"celsius": 600, "log10_per_second": {"r²SCAN+rVV10": 10.1, "HSE06-D3(BJ)": 9.8, "rev-vdW-DF2": 9.7, "RPBE": null, "ωB97M-V on a cluster": 9.4}, "spread_in_decades": 0.7}, {"celsius": 800, "log10_per_second": {"r²SCAN+rVV10": 10.4, "HSE06-D3(BJ)": 10.2, "rev-vdW-DF2": 10.0, "RPBE": null, "ωB97M-V on a cluster": 9.9}, "spread_in_decades": 0.5}, {"celsius": 1000, "log10_per_second": {"r²SCAN+rVV10": 10.6, "HSE06-D3(BJ)": 10.4, "rev-vdW-DF2": 10.3, "RPBE": null, "ωB97M-V on a cluster": 10.2}, "spread_in_decades": 0.4}]}, {"of": "Backwards from the path's end over the saddle.", "rates": [{"celsius": 400, "log10_per_second": {"r²SCAN+rVV10": -2.5, "HSE06-D3(BJ)": -2.9, "rev-vdW-DF2": -1.0, "RPBE": -0.5, "ωB97M-V on a cluster": -3.1}, "spread_in_decades": 2.1}, {"celsius": 600, "log10_per_second": {"r²SCAN+rVV10": 1.0, "HSE06-D3(BJ)": 0.6, "rev-vdW-DF2": 2.1, "RPBE": 2.5, "ωB97M-V on a cluster": 0.5}, "spread_in_decades": 1.6}, {"celsius": 800, "log10_per_second": {"r²SCAN+rVV10": 3.1, "HSE06-D3(BJ)": 2.8, "rev-vdW-DF2": 4.1, "RPBE": 4.4, "ωB97M-V on a cluster": 2.7}, "spread_in_decades": 1.4}, {"celsius": 1000, "log10_per_second": {"r²SCAN+rVV10": 4.6, "HSE06-D3(BJ)": 4.4, "rev-vdW-DF2": 5.4, "RPBE": 5.6, "ωB97M-V on a cluster": 4.3}, "spread_in_decades": 1.1}]}]}, "notes": ["HSE06-D3(BJ)'s values, and those on a cluster that build on them, are less sure, since the program warned of the surface before the step and the adsorbed complex (dispersion reference change)."], "states": {"about": "All of these are r²SCAN+rVV10's, unless a key names another method. An atom's number is its place in the cell, and a bonded neighbour is any atom within about 1.3 times the sum of the covalent radii, which at a saddle can be a mere contact. Energies count from the surface before the step, with any arriving gas far away. An imaginary wavenumber is from DFT's curvature along a direction that the optimiser's model gave, so its size is a lower limit. Stiff vibrations are the harmonic ones above 1300 cm⁻¹, of the atoms around the reacting bonds alone. Bader's charges are left out where their basins were doubtful, and on a slab with covalent bonds between like atoms, where their signs can mislead. Löwdin's are on another scale, and are too positive by the electrons that their orbitals miss, as their mean shows. A slab's gap and edges are those of the whole thin slab at its k-points, surface states and underside included, so they aren't the material's own. Those points omit Γ, so they can overstate even the slab's gap, and serve only to compare states. Where a molecule has no bound empty level, its LUMO is a state of its box. The dipole is the whole cell's, and is positive where its positive end is on top.", "in_order": [{"state": "the surface before the step", "is": "a minimum", "bonded_neighbours_Å": {"Si11": "Si27 2.33, Ge23 2.35, Ge12 2.41", "Ge12": "Si11 2.41, Ge24 2.50, Ge28 2.50"}, "loewdin_charges_e": {"Si11": 0.28, "Ge12": -0.13, "mean of all atoms": 0.03}, "gap_eV": {"r²SCAN+rVV10": 1.13, "HSE06-D3(BJ)": 1.54}, "band_edges_from_the_vacuum_eV": {"r²SCAN+rVV10": {"highest_filled": -5.07, "lowest_empty": -3.95}, "HSE06-D3(BJ)": {"highest_filled": -5.27, "lowest_empty": -3.73}}, "dipole_e_Å": 0.18}, {"state": "the arriving gas", "is": "a molecule of SiHCl₃", "lengths_Å": {"Si159–Cl160": 2.03}, "stiff_vibrations_per_cm": [2303], "bonded_neighbours_Å": {"Si159": "H163 1.47, Cl162 2.03, Cl160 2.03, Cl161 2.03", "Cl160": "Si159 2.03"}, "loewdin_charges_e": {"Si159": 1.09, "Cl160": -0.22, "mean of all atoms": 0.07}, "homo_lumo_gap_eV": {"r²SCAN+rVV10": 7.45, "HSE06-D3(BJ)": 8.21}}, {"state": "the adsorbed complex", "is": "a minimum off the path, the lowest that was found with the gas whole, which may lie at another site", "energy_eV": -0.42, "lengths_Å": {"Si159–Cl160": 2.04, "Cl160–Si11": 3.29, "Si159–H154": 2.83}, "stiff_vibrations_per_cm": [2276], "bonded_neighbours_Å": {"Si11": "Si27 2.34, Ge23 2.36, Ge12 2.42", "H154": "Si10 1.49", "Si159": "H163 1.47, Cl162 2.02, Cl161 2.03, Cl160 2.04", "Cl160": "Si159 2.04"}, "loewdin_charges_e": {"Si11": 0.28, "H154": -0.07, "Si159": 1.05, "Cl160": -0.18, "mean of all atoms": 0.03}, "gap_eV": {"r²SCAN+rVV10": 1.21, "HSE06-D3(BJ)": 1.62}, "dipole_e_Å": 0.18}, {"state": "the path's start", "is": "a minimum", "energy_eV": -0.39, "lengths_Å": {"Si159–Ge12": 3.93, "Cl160–Si11": 2.94, "Si159–Cl160": 2.06}}, {"state": "the saddle", "is": "a saddle", "energy_eV": -0.14, "lengths_Å": {"Si159–Ge12": 2.97, "Cl160–Si11": 2.37, "Si159–Cl160": 2.19}, "angles_deg": {"Cl160–Si159–Ge12": 82, "Si159–Cl160–Si11": 103}, "imaginary_wavenumber_per_cm": 86, "stiff_vibrations_per_cm": [2292], "bonded_neighbours_Å": {"Si11": "Si27 2.33, Ge23 2.36, Ge12 2.42, Cl160 2.37", "Ge12": "Si11 2.42, Si159 2.97, Ge24 2.46, Ge28 2.46", "Si159": "H163 1.46, Cl162 2.04, Cl161 2.08, Cl160 2.19, Ge12 2.97", "Cl160": "Si159 2.19, Si11 2.37"}, "loewdin_charges_e": {"Si11": 0.3, "Ge12": -0.2, "Si159": 0.98, "Cl160": -0.07, "mean of all atoms": 0.03}, "gap_eV": {"r²SCAN+rVV10": 1.82, "HSE06-D3(BJ)": 2.24}, "dipole_e_Å": 0.14}, {"state": "the path's end", "is": "a minimum", "energy_eV": -2.15, "lengths_Å": {"Si159–Ge12": 2.37, "Cl160–Si11": 2.08, "Si159–Cl160": 4.49}, "stiff_vibrations_per_cm": [2208], "bonded_neighbours_Å": {"Si11": "Cl160 2.08, Si27 2.34, Ge23 2.38, Ge12 2.44", "Ge12": "Si159 2.37, Si11 2.44, Ge24 2.42, Ge28 2.43", "Si159": "H163 1.48, Cl161 2.05, Cl162 2.06, Ge12 2.37", "Cl160": "Si11 2.08"}, "loewdin_charges_e": {"Si11": 0.43, "Ge12": -0.1, "Si159": 0.82, "Cl160": -0.23, "mean of all atoms": 0.03}, "gap_eV": {"r²SCAN+rVV10": 1.86, "HSE06-D3(BJ)": 2.29}, "dipole_e_Å": -0.06}]}, "structures": {"about": "Positions in Å of the reacting groups and the atoms that hold them, with the vacuum along +z. The slab is periodic in its plane, so two bonded atoms may be printed a cell apart. The minima and saddles are r²SCAN+rVV10's.", "the path's start": "Si11 8.77 7.74 14.95; Ge12 11.08 7.75 15.74; Ge23 7.79 5.76 14.14; Ge24 11.46 5.84 14.17; Si27 7.85 9.65 14.00; Ge28 11.45 9.52 14.03; Si159 8.65 7.81 18.83; Cl160 7.17 7.95 17.40; Cl161 7.78 8.13 20.63; Cl162 9.44 5.94 18.76; H163 9.66 8.83 18.55", "the saddle": "Si11 8.64 7.75 15.04; Ge12 10.99 7.74 15.61; Ge23 7.78 5.74 14.13; Ge24 11.48 5.81 14.16; Si27 7.84 9.67 14.00; Ge28 11.47 9.55 14.02; Si159 9.92 7.90 18.38; Cl160 8.01 7.95 17.32; Cl161 9.02 8.17 20.24; Cl162 10.68 6.02 18.55; H163 10.73 9.11 18.29", "the path's end": "Si11 8.41 7.76 15.29; Ge12 10.85 7.72 15.35; Ge23 7.80 5.78 14.13; Ge24 11.48 5.74 14.11; Si27 7.84 9.65 14.02; Ge28 11.46 9.62 13.96; Si159 12.04 7.99 17.38; Cl160 7.56 7.85 17.19; Cl161 10.86 8.59 18.94; Cl162 12.98 6.22 17.88; H163 13.12 9.00 17.23"}, "notes_on_the_results": {"doubts": ["One of the potential's lowest adsorbed complexes reacted as DFT relaxed it, by this step or another, so there may be a way with no barrier, or a deeper well before the saddle."]}, "run_times": ["relaxations with the learned potential PET-MAD and D3(BJ) (158 atoms): 33 s on 8 vCPUs (AMD EPYC).", "r²SCAN+rVV10 relaxation in our DFT code, with the learned potential PET-MAD choosing the steps, 6 runs (158 to 163 atoms): 90 to 727 s each on 16 vCPUs (AMD EPYC, Intel Xeon).", "r²SCAN+rVV10 single point in our DFT code, with a search for lower electronic states, 9 runs (158 to 163 atoms): 176 to 343 s each on 16 vCPUs (AMD EPYC, Intel Xeon).", "search for the step's paths with the learned potential PET-MAD and D3(BJ) (163 atoms): 4,899 s on 16 vCPUs (AMD EPYC).", "r²SCAN+rVV10 relaxation of a molecule in our DFT code, with the learned potential PET-MAD choosing the steps (5 atoms): 15 s on 8 vCPUs (AMD EPYC).", "r²SCAN+rVV10 single point of a molecule in our DFT code, with a search for lower electronic states, 2 runs (5 atoms): 18 to 27 s each on 8 vCPUs (AMD EPYC).", "r²SCAN+rVV10 search for saddles and their ends in our DFT code, with the learned potential PET-MAD choosing the steps (163 atoms): 2,455 s on 16 vCPUs (AMD EPYC).", "rev-vdW-DF2 single point of a molecule in our DFT code, with a search for lower electronic states (5 atoms): 12 s on 8 vCPUs (AMD EPYC).", "RPBE single point of a molecule in our DFT code, with a search for lower electronic states (5 atoms): 7 s on 8 vCPUs (AMD EPYC).", "HSE06-D3(BJ) single point of a molecule in our DFT code, with a search for lower electronic states (5 atoms): 16 s on 8 vCPUs (AMD EPYC).", "rev-vdW-DF2 single point in our DFT code, with a search for lower electronic states (158 atoms): 155 s on 16 vCPUs (AMD EPYC).", "RPBE single point in our DFT code, with a search for lower electronic states (158 atoms): 152 s on 16 vCPUs (AMD EPYC).", "HSE06-D3(BJ) single point in our DFT code, with a search for lower electronic states (158 atoms): 32 s on one H200.", "r²SCAN+rVV10 single point in our DFT code, with a search for lower electronic states (158 atoms): 403 s on 60 vCPUs (Intel Xeon).", "rev-vdW-DF2 single points on 3 structures in our DFT code, with a search for lower electronic states (163 atoms): 579 s on 16 vCPUs (AMD EPYC).", "RPBE single points on 3 structures in our DFT code, with a search for lower electronic states (163 atoms): 517 s on 16 vCPUs (AMD EPYC).", "HSE06-D3(BJ) single points on 3 structures in our DFT code, with a search for lower electronic states (163 atoms): 101 s on one H200.", "r²SCAN+rVV10 single points on 3 structures in our DFT code, with a search for lower electronic states (163 atoms): 1,559 s on 60 vCPUs (Intel Xeon).", "r²SCAN+rVV10 force constants by finite differences in our DFT code, 4 runs (158 to 163 atoms): 848 to 1,897 s each on 16 vCPUs (AMD EPYC).", "r²SCAN+rVV10 force constants by finite differences in our DFT code (5 atoms): 65 s on 8 vCPUs (AMD EPYC).", "single points of a molecule or a capped cluster in HSE06-D3(BJ), ωB97M-V, r²SCAN+rVV10, in a triple-zeta basis, in our DFT code, 2 runs (5 to 21 atoms): 5 to 127 s each on 8 vCPUs (AMD EPYC, Intel Xeon).", "single points of a molecule or a capped cluster in HSE06-D3(BJ), ωB97M-V, r²SCAN+rVV10, in a triple-zeta basis, in our DFT code, 3 runs (26 atoms): 42 to 60 s each on 16 vCPUs (AMD EPYC)."]}